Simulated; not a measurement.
{"property": "capture of carriers at a defect's level", "host": "α-Al₂O₃", "formula": "Al2O3", "space_group": "R-3c", "defect": "F on a site of O next to a vacancy of O", "symbol": "F_O–v_O", "level": "(+1/0)", "series": ["Capture at the levels of F_O–v_O in α-Al₂O₃", "Capture at the (+1/0) level of F_O in α-Al₂O₃, alone and with a neighbouring defect", "Capture at the (+1/0) level of v_O in α-Al₂O₃, alone and with a neighbouring defect"], "method": "Every value is calculated by DFT, and not measured, in our plane-wave PAW DFT code. Each is under its method's name: the screened hybrid HSE06; DD-r²SCAN, which is r²SCAN with a share of 1/ε∞ = 0.322 of unscreened exact exchange; the middle-range hybrid HISS; or plain r²SCAN, whose gap is too narrow. The cell has 190 sites, on r²SCAN's lattice, with one mean-value k-point and smooth cutoffs centred on 510 eV (HSE06 and HISS) and 570 eV (DD-r²SCAN and r²SCAN). Each charge's start came from a search of many sites, shapes and spins in r²SCAN and HSE06, on an earlier build. HSE06 relaxed those starts. To find two states that a downhill path joins, one charge's structure is then given the other charge and relaxed. Each method relaxed both states at those spins, and followed each along the line through the minima, with closed shells kept unpolarised. Lower electronic states were searched for at both minima's structures, and not at the other points. The points take a looser SCF tolerance than the default, which moved a test's energy by under 0.2 meV. Where the carrier leaves its orbital on the defect, the difference of the two curves is extended as a straight line. Levels have Kumagai and Oba's correction (Phys. Rev. B 89, 195205), and count from that method's own band edges. The ions beyond the cell are added, as a second vibration that a point charge displaces, to the relaxation energies, Huang–Rhys factors, light, barriers and cross-sections. Cross-sections follow Alkauskas, Yan and Van de Walle (Phys. Rev. B 90, 075202), on each method's anharmonic curves. All take HSE06's electron–phonon coupling with the bands within 26 meV of the edge, uncorrected for the cell's charge, and a point charge's Sommerfeld factor at HSE06's harmonic mean mass. That analysis is by our own code. There is no spin–orbit coupling, dispersion term, vibrational entropy or narrowing of the gap by vibrations.", "lab_check": {"result": "This kind missed most of the marks that were set before it was compared with measurements. Only its levels passed. The figures are HSE06's, mostly for Si, Ge and GaN, and no gate oxide or silicon nitride was checked.", "levels": "Passed in HSE06 and DD-r²SCAN, and missed in the other two. 55 of 57 were found, and missed by 0.13 eV on average (10% of the gap), and by up to 0.67. DD-r²SCAN's missed by 0.13, HISS's by 0.18 and r²SCAN's by 0.28. Differences within a host missed by 0.14 eV, which is 90% of their mean size, though those over 0.2 eV had the right sign in 93% of pairs. The only three in oxides (Ga₂O₃ and ZnO) were all about 0.4 eV too shallow (34 to 71% of their depth). HSE06's gaps of GaN and AlN are 8% too narrow, and the other hybrids' 5 to 16% too wide. Oxides' gaps may be further off.", "relaxation_energies": "Missed. 20 were too large by 0.17 eV on average (53% of the measured mean), as an offset and not a factor, and the other hybrids' were larger still. In GaN about 0.07 eV of that comes from how the measured ones are defined. Changes within a host were good to 28%, and those over 0.1 eV had the right sign in 96% of pairs. Ten phonon energies were 37% too low, largely as they leave out the ions beyond the cell.", "light": "Missed. All 16 energies were too low, by 0.45 eV on average (17%; DD-r²SCAN's missed by 12% and HISS's by 11%) and by up to 1.3 in ZnO, though changes over 0.2 eV within a host all had the right sign. Ten widths in GaN were within 11% on average, but their order was unreliable.", "cross_sections": "Missed badly. 30 of 44 got a value. The 16 that release under three times their relaxation energy were off by a median factor of 10, and by up to 10⁵. The other 14 were off by a median factor of about 6,000, and by up to 10¹⁰ or more, nearly all too low, as were all 7 at attractive centres.", "barriers": "Missed. The cross-sections' own had a value for only 11, which missed by 0.02 eV on average, or as much as their size. Of the 16 classical barriers on the curves, 8 were under 0.1 eV, and the rest were 0.12 to 2.3 eV. So a high barrier or a small cross-section here doesn't show that the real capture is slow."}, "known_error": "A random sample, of 69 levels of 25 defects, was repeated in HSE06 in a cell about twice as large, at one k-point. In gaps over 2 eV the levels moved by 0.3% of the gap on average, the relaxation energies by 1.5% of their mean and the barriers by 5% of theirs. In narrower gaps those were 1.3%, 7% and 27%, the last mostly in a few cases. Cross-sections typically moved under twofold, but at worst by over 10⁵ (in Ge). By the later, fuller set of those repeats, about one in nine distances between the minima, and one in seven Huang–Rhys factors, moved by 10% or more. Searching 26 crossings in all coordinates changed their barriers by about 20% of their mean, and lowered 5 by over 0.1 eV. In a small cell, VASP's HSE06 repeated 172 sums of the two relaxation energies to 0.3% of their mean in the wider gaps, and to 0.5% in the narrower. In one more it ended in another electronic state, and was 55% higher. A barrier that rests on an extended curve is rough. Searching 61 defects again, with three times the random moves, found a lower state at 7 of their 183 stable charges (4%).", "definitions": "Q is the mass-weighted distance along the straight line from the higher charge's minimum (x = 0) to the lower's (x = 1). A charge's relaxation energy is its energy at the other's structure above its own minimum. Its phonon energy is from the cell's curvature along Q about that minimum, and its Huang–Rhys factor counts the phonons in its relaxation. A barrier on the curves is the least classical energy at which the two states meet, with the carrier at its band's edge. Tunnelling or a crossing off the line can make a real activation energy far lower, and a repulsive centre's field adds to it. Marcus's is (released − λ)²/4λ, for the mean relaxation energy λ, where the two are within twofold. A capture is inverted if it releases more than the final charge's relaxation energy. Light's energies are vertical ones, between the level and that band's edge. They're given where they lie in the gap and both charges keep the carrier on the defect, and don't show that it glows. A width is at half height, for a Gaussian. It takes one vibration along the line for all those in the cell, and so is narrower than they would give wherever soft and stiff ones both take part. A cross-section is for direct capture by many phonons alone, into one final structure, and is the coefficient over √(3kT/m), with the density-of-states mass. It leaves out capture through excited or hydrogen-like states, other vibrations, Auger capture and light, so a real one can be far larger. The carrier is taken to be in its band, though many oxides trap holes by themselves. A host's atom between the sites, with an empty site beside it, has sometimes just swung aside by about 1 Å, with its bonds whole. A small v is a vacancy.", "notes_with_values_in_HSE06_unless_they_name_another_method": ["Some of these results are doubtful; see the notes after them."], "band_gap_eV": {"HSE06": 8.11, "DD-r²SCAN": 10.15, "HISS": 9.45, "r²SCAN": 7.15}, "level_above_valence_band_eV": {"HSE06": 6.67, "DD-r²SCAN": 7.79, "HISS": 7.42, "r²SCAN": 5.85}, "distance_between_the_minima_u½Å": {"HSE06": 2.85, "DD-r²SCAN": 2.95, "HISS": 2.92, "r²SCAN": 2.86}, "longest_move_of_an_atom_Å": {"HSE06": 0.41, "DD-r²SCAN": 0.43, "HISS": 0.42, "r²SCAN": 0.42}, "part_of_each_relaxation_energy_from_ions_beyond_the_cell_eV": 0.39, "states": [{"charge": 1, "net_spin_μB": 0, "structure_in_HSE06": "One F lies on a 4-fold site of O, with 4 Al at 1.91 to 2.24 Å. A 4-fold site of O is empty, 2.69 Å from the F.", "relaxation_energy_eV": {"HSE06": 1.69, "DD-r²SCAN": 1.8, "HISS": 1.81, "r²SCAN": 1.68}, "phonon_energy_meV": {"HSE06": 38, "DD-r²SCAN": 38, "HISS": 38, "r²SCAN": 37}, "Huang_Rhys_factor": {"HSE06": 38.0, "DD-r²SCAN": 41.0, "HISS": 41.0, "r²SCAN": 38.0}}, {"charge": 0, "net_spin_μB": 1, "structure_in_HSE06": "One F lies 0.34 Å from a 4-fold site of O, with 3 Al at 1.78 to 2.06 Å. A 4-fold site of O is empty, 2.94 Å from the F. Of the host's other atoms, these have drawn apart: O–Al from 1.97 to 2.64 Å.", "relaxation_is_a_rough_one_from_an_extended_curve_in": "r²SCAN", "relaxation_energy_eV": {"HSE06": 1.7, "DD-r²SCAN": 1.86, "HISS": 1.89, "r²SCAN": 1.74}, "phonon_energy_meV": {"HSE06": 42, "DD-r²SCAN": 43, "HISS": 43, "r²SCAN": 42}, "Huang_Rhys_factor": {"HSE06": 35.0, "DD-r²SCAN": 38.0, "HISS": 38.0, "r²SCAN": 36.0}}], "electron_capture": {"reaction": "F_O–v_O(+1) + e⁻ → F_O–v_O(0)", "centre": "attractive", "energy_released_eV": {"HSE06": 1.45, "DD-r²SCAN": 2.36, "HISS": 2.02, "r²SCAN": 1.3}, "barrier_rests_on_an_extended_curve_in": "DD-r²SCAN, HISS and r²SCAN", "barrier_on_the_curves_eV": {"HSE06": 0.01, "DD-r²SCAN": 0.05, "HISS": 0.0, "r²SCAN": 0.03}, "Marcus's_barrier_eV": {"HSE06": 0.01, "DD-r²SCAN": 0.04, "HISS": 0.0, "r²SCAN": 0.02}, "emitted_light_eV": {"DD-r²SCAN": 0.5, "HISS": 0.13}, "absorbed_light_that_frees_the_carrier_eV": {"HSE06": 3.14, "DD-r²SCAN": 4.16, "HISS": 3.83, "r²SCAN": 2.99}, "direct_multiphonon_cross_section_at_300_K_cm²": {"HSE06": 2.6e-14, "DD-r²SCAN": 1.4e-14, "HISS": 3.6e-14, "r²SCAN": 1.4e-14}, "its_range_among_the_hybrids_in_decades": 0.4, "in_HSE06": {"coupling_eV_per_u½Å": 0.021, "coupling_taken_at": "F_O–v_O(0)", "Sommerfeld_factor_at_300_K": 10.0, "coefficient_at_300_K_cm³_per_s": 5e-07, "cross_section_cm²": {"150 K": 5.7e-14, "450 K": 1.6e-14}, "its_activation_energy_near_300_K_eV": -0.03}}, "hole_capture": {"reaction": "F_O–v_O(0) + h⁺ → F_O–v_O(+1)", "centre": "neutral", "energy_released_eV": {"HSE06": 6.67, "DD-r²SCAN": 7.79, "HISS": 7.42, "r²SCAN": 5.85}, "barrier_on_the_curves_eV": {"HSE06": "over 2.5", "DD-r²SCAN": "over 2.5", "HISS": "over 2.5", "r²SCAN": "over 2.5"}, "Marcus's_barrier_eV": {"HSE06": "over 2.5", "DD-r²SCAN": "over 2.5", "HISS": "over 2.5", "r²SCAN": "over 2.5"}, "emitted_light_eV": {"HSE06": 4.97, "DD-r²SCAN": 5.99, "HISS": 5.62, "r²SCAN": 4.16}, "its_width_at_0_K_eV": {"HSE06": 0.7, "DD-r²SCAN": 0.71, "HISS": 0.71, "r²SCAN": 0.69}, "absorbed_light_that_frees_the_carrier_eV": {"DD-r²SCAN": 9.64, "HISS": 9.31}, "doubts_on_the_cross_section": "In HSE06 the capture releases over three times its relaxation energy, where one vibration gives far too little, and other routes usually take over.", "direct_multiphonon_cross_section_at_300_K_cm²": {"HSE06": "under 1e-24", "DD-r²SCAN": "under 1e-24", "HISS": "under 1e-24", "r²SCAN": "under 1e-24"}, "in_HSE06": {"coupling_eV_per_u½Å": 0.012, "coupling_taken_at": "F_O–v_O(+1)", "Sommerfeld_factor_at_300_K": 1.0}}, "agreement_between_methods": {"the_level_lies": {"in the gap's upper half": "HSE06, DD-r²SCAN, HISS and r²SCAN"}, "the_lower_barrier_on_the_curves_is": {"the electron's": "HSE06, DD-r²SCAN, HISS and r²SCAN"}, "the_electron's_capture_is": {"not inverted": "HSE06 and r²SCAN", "inverted": "DD-r²SCAN and HISS"}, "the_hole's_capture_is": {"inverted": "HSE06, DD-r²SCAN, HISS and r²SCAN"}, "range_of_λ_among_the_hybrids_as_percent_of_its_mean": 8}, "atoms_in_HSE06": {"orbital_that_takes_the_carrier": "By Löwdin's projections at x = 0.5 and one k-point, which can make like atoms differ, it has 22% on Al1 (mostly p), 22% on Al2 (mostly p) and 22% on Al4 (mostly p), and 1% on the half of the atoms that is furthest from the defect.", "bonds_and_near_distances_that_change_most_Å_from_+1_to_0": ["O1–Al1 2.100 → 2.637", "Al5–Al1 3.440 → 3.037", "Al2–Al1 3.020 → 2.709", "Al4–Al1 2.881 → 2.620", "Al6–F1 2.154 → 1.972", "Al3–F1 1.912 → 1.776", "Al4–F1 1.940 → 2.064", "O2–Al1 1.965 → 2.052", "O3–Al1 1.855 → 1.940"], "shortest_distances_between_a_vacancy's_neighbours_Å": ["Al–Al 2.63 → 2.65 (2.65 in the perfect crystal)", "Al–Al 2.88 → 2.62 (2.79 in the perfect crystal)", "Al–Al 2.81 → 2.78 (2.79 in the perfect crystal)", "Al–Al 3.02 → 2.71 (3.22 in the perfect crystal)", "Al–Al 3.44 → 3.04 (3.50 in the perfect crystal)", "Al–Al 3.45 → 3.52 (3.50 in the perfect crystal)"], "columns": "atom | place at x = 0, in Å from the defect's middle | move to x = 1, in Å | moments at x = 0 and 1, in μB", "nearest_atoms": ["F1 | -0.34 -0.69 1.10 | -0.01 -0.11 0.23 | 0.00 0.08", "Al1 | 1.30 -0.57 -0.42 | -0.18 0.28 -0.24 | 0.00 0.24", "Al2 | 1.25 2.04 -1.94 | 0.02 0.03 -0.05 | 0.00 0.15", "Al3 | -1.19 -2.15 1.99 | -0.01 -0.04 0.04 | 0.00 0.01", "Al4 | -1.19 0.77 0.14 | 0.04 -0.05 0.03 | 0.00 0.20", "Al5 | -1.15 0.69 -2.49 | 0.04 0.03 0.01 | 0.00 0.02", "Al6 | 1.35 -0.70 2.44 | -0.03 -0.04 -0.06 | 0.00 0.01", "O1 | 1.95 -1.90 1.07 | 0.04 -0.08 0.10 | 0.00 0.00", "O2 | 1.95 0.56 1.05 | -0.02 0.01 -0.03 | 0.00 0.02", "O3 | 0.52 -2.12 -1.08 | 0.01 0.04 -0.01 | 0.00 0.01"]}, "curves_in_HSE06": {"columns": "x | Q in u½Å | the cell's energy in eV above its own minimum, of F_O–v_O(+1) | of F_O–v_O(0). Brackets mark a point that the curve leaves out, as one charge's electrons are changing their state there or before it, and a dash one that wasn't obtained.", "points": ["-1.06 | -3.02 | 2.697 | –", "-0.86 | -2.44 | 1.482 | –", "-0.62 | -1.77 | 0.662 | –", "-0.33 | -0.94 | 0.163 | (1.754)", "0.00 | 0.00 | 0.000 | 1.307", "0.25 | 0.71 | 0.081 | 0.803", "0.50 | 1.42 | 0.319 | 0.382", "0.75 | 2.13 | 0.720 | 0.101", "1.00 | 2.85 | 1.298 | 0.000", "1.30 | 3.69 | 2.243 | 0.160", "1.57 | 4.48 | 3.379 | 0.614", "1.85 | 5.27 | 4.818 | 1.410", "2.14 | 6.10 | 6.614 | 2.608"]}, "host_crystal": {"primitive_cell_Å": ["-4.7596 0.0000 0.0000", "2.3798 -4.1219 0.0000", "-2.3798 1.3740 4.3321"], "supercell_matrix": [[-2, -3, -1], [0, 2, -1], [3, 0, -1]], "nearest_image_Å": 12.7, "means_over_directions_in_r²SCAN": {"optical_permittivity": 3.1, "static_permittivity": 10.1, "mean_longitudinal_optical_phonon_meV": 108}, "masses_of_one_band_and_valley_in_HSE06": {"electron": {"density_of_states": 0.38, "harmonic_mean": 0.38}, "hole": {"density_of_states": 2.1, "harmonic_mean": 0.9}}}, "notes_on_the_results": {"notes_with_values_in_HSE06_unless_they_name_another_method": ["This F_O–v_O(+1) lies 0.04 eV above the lowest that was found at that charge. The level between the two charges' lowest states is at 6.70 eV from the valence band's edge."]}, "run_times": ["HSE06 relaxation and search for lower electronic states in our DFT code, 3 runs (189 atoms): 17 to 21 s each on one H100.", "HSE06 in our DFT code: both charges' relaxations, the points of both curves, and the searches for lower electronic states (189 atoms): 126 s on one H100.", "HSE06 relaxation of the perfect supercell, and band edges in the primitive cell, in our DFT code (190 atoms): 22 s on one H200.", "HSE06 electron–phonon couplings with the band edges in our DFT code (189 atoms): 99 s on one H100.", "DD-r²SCAN in our DFT code: both charges' relaxations, the points of both curves, and the searches for lower electronic states (189 atoms): 192 s on one H100.", "DD-r²SCAN relaxation of the perfect supercell, and band edges in the primitive cell, in our DFT code (190 atoms): 15 s on one H100.", "HISS in our DFT code: both charges' relaxations, the points of both curves, and the searches for lower electronic states (189 atoms): 213 s on one H100.", "HISS relaxation of the perfect supercell, and band edges in the primitive cell, in our DFT code (190 atoms): 28 s on one H200.", "r²SCAN in our DFT code: both charges' relaxations, the points of both curves, and the searches for lower electronic states (189 atoms): 664 s on 32 vCPUs (AMD EPYC 9755).", "r²SCAN relaxation of the perfect supercell, and band edges in the primitive cell, in our DFT code (190 atoms): 20 s on 32 vCPUs (Intel Xeon)."]}